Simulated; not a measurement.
{"formula": "Zr2NiAl3", "space_group": "P6_3/mmc", "property": "plasma frequency and Fermi velocity", "method": {"name": "r²SCAN", "program": "The DFT code and BoltzTraP2 26.3.1", "known_error": "In our tests on 28 metals, its plasma frequencies missed the measured ones by 13% in the median and were mostly too high, most of all in the magnets Fe and FeSn, at 1.7 and 2.6 times the measured."}, "notes": ["BoltzTraP2 interpolated the bands from 1440 irreducible k-points. The sums over the Fermi surface are at 300 K, without spin–orbit coupling. The plasma frequency is Drude's, unscreened. All electrons are taken to have one mean free path λ, which isn't calculated. Correlations that make electrons heavier are left out.", "These are the figures of the magnetic order that is given, and can change much with that order.", "The remaining notes are on the crystal's structure and ground state.", "r²SCAN can give a metal moments that are too large, or that the real one lacks, and can choose the wrong order."], "structure": {"cell": {"a": 5.287, "c": 8.205}, "sites": [["Zr", "4f", "1/3", "2/3", 0.0656], ["Ni", "2a", 0, 0, 0], ["Al", "6h", 0.8339, 0.6678, 0.25]], "relaxed_in": "r²SCAN", "starting_structure": "a calculated one from the Alexandria database"}, "values": {"plasma_frequency_eV": 3.28, "rms_fermi_velocity_1e5_m_per_s": 3.33, "resistivity_times_mean_free_path_1e-16_ohm_m2": 16.5, "lowest_plasma_frequency_eV": 2.65, "highest_plasma_frequency_eV": 4.27, "resistivity_times_mean_free_path_along_best_axis_1e-16_ohm_m2": 9.95, "resistivity_times_mean_free_path_along_worst_axis_1e-16_ohm_m2": 24.5, "spin_polarisation_of_current_percent": -14}, "ground_state": {"method": "r²SCAN", "program": "dft", "energy_above_hull_meV_per_atom": 9, "magnetic_order": "ferromagnetic"}, "notes_on_the_results": {"notes": ["The plasma frequency is 2.65 eV in the ab plane and 4.27 along c, with a root mean square of 3.28.", "The resistivity times λ is 24.5 × 10⁻¹⁶ Ω m² in the ab plane and 9.95 along c, with a harmonic mean of 16.5.", "The mean plasma frequency is 2.14 eV for the majority spin and 2.48 eV for the minority spin, which add in squares. In these sums the two spins have 0.16 and 0.45 states per eV and atom, with root-mean-square velocities of 4.29 and 2.93 × 10⁵ m/s. With one relaxation time, the current's spin polarisation is 14%, in favour of the minority spin."]}, "run_times": {"this_property": ["r²SCAN single point with band energies, 11 runs (12 atoms, 600 k-points, spin-polarised): from 12 s (bands at 48 k-points) to 32 s (bands at 576 k-points) on 16 vCPUs (AMD EPYC), summing to 4.4 min.", "BoltzTraP2, band interpolation and Boltzmann transport, 5 runs (12 atoms, 15 bands): from 4 s (48 irreducible k-points) to 22 s (1,440 irreducible k-points) on 4 vCPUs (Intel Xeon), summing to 41 s.", "Together these used 73 vCPU-minutes."]}}